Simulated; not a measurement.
{"formula": "Cu3AsSe4", "space_group": "P-43m", "property": "Bader charges", "method": {"name": "r²SCAN, with Bader's analysis of the density", "program": "our DFT code", "known_error": "In our tests on over 100 crystals, our DFT code's and VASP's mean charges of an element differed by 0.01 e in the median, and by about 0.3 e at most, in perchlorates, where our DFT code's match a calculation with all the electrons."}, "notes": ["A Bader charge is not an oxidation state: in a salt it's usually smaller, and in an alloy it also counts how the atoms share the space.", "Our own script averages the atoms' charges, and gives any maximum of the density on a bond between two like atoms of a non-metal or metalloid to those atoms.", "Electrons between the atoms, as in an electride, count as an atom's unless the density has a maximum there."], "values": {"mean_charges_e": {"Cu": 0.45, "As": 0.56, "Se": -0.48}, "mean_basin_volumes_Å3": {"Cu": 14.8, "As": 20.4, "Se": 26.7}}, "structure": {"cell": {"a": 5.557}, "sites": [["Cu", "3c", 0, 0.5, 0.5], ["As", "1a", 0, 0, 0], ["Se", "4e", 0.258, 0.258, 0.258]], "relaxed_in": "r²SCAN", "starting_structure": "a calculated one from the Open Quantum Materials Database"}, "ground_state": {"method": "r²SCAN", "program": "our DFT code", "energy_above_hull_meV_per_atom": 9, "magnetic_order": "none"}, "notes_on_the_results": {"notes": ["The remaining notes are on the crystal's structure and ground state.", "The crystal lies 9 meV per atom above another structure of this formula, one from the Materials Project in space group I-42m."]}, "run_times": {"this_property": ["Our DFT code, r²SCAN single point with Bader charges (8 atoms, 500 k-points): 20 s on 4 vCPUs (AMD EPYC)."]}}